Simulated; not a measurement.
{"formula": "SrCu2InS4", "space_group": "I-42m", "property": "optical response and colour of a metal", "method": {"name": "r²SCAN", "program": "dft", "known_error": "In our tests on 21 metals, its reflectance near 633 nm missed the measured one by 4 percentage points in the median, but by 19 to 28 in copper, TiN and AuAl₂, and in an earlier test by 38 in VN."}, "notes": ["The spectrum is that of independent particles, without local fields or spin–orbit coupling. The free electrons' damping isn't calculated, but taken as 0.1 eV. The transitions between bands are smeared by 0.1 eV, and their lifetimes, which would smooth peaks and dips, are left out.", "A reflectance is a flat surface's at normal incidence, and the colour is that of its mirror reflection in daylight. They and ε are means over polarisations. The film is free-standing and has that mean ε, and the sunlight is AM1.5G. The sphere is far smaller than the wavelength, and a value for a range is a mean over photon energy.", "r²SCAN puts the filled d bands of Cu too high, so any transitions from them begin too low, in a true metal by some tenths of an eV.", "The lowest plasmon is taken as the first energy at which ε₁ rises through zero with an ε₂ under 2, or under 5 if that zero is sharp. The strongest peak of energy loss can lie far higher."], "values": {"unscreened_plasma_energy_of_free_electrons_eV": 2.21, "least_unscreened_plasma_energy_over_polarisations_eV": 1.17, "polarisation_of_plasmon_and_onset": "across c", "lowest_plasmon_eV": 1.01, "interband_onset_eV": null, "width_of_clear_window_above_plasmon_eV": 0.46, "reflectance_percent": {"450 nm": 25, "550 nm": 23, "633 nm": 23, "650 nm": 23}, "permittivity_at_633_nm": {"ε1": 6.9, "ε2": 2.8}, "interband_ε2": {"0.5 eV": 6.6, "0.75 eV": 2.0, "1 eV": 0.7, "1.25 eV": 0.42, "1.5 eV": 0.79, "2 eV": 2.8, "3 eV": 4.1, "5 eV": 5.2}, "colour_CIELAB": {"L*": 55, "a*": 2, "b*": -2, "C*": 3}, "sunlight_absorbed_by_an_opaque_piece_percent": 76, "daylight_through_a_10_nm_film_percent": 67, "width_of_hyperbolic_range_eV": 0.28, "absorption_of_a_small_sphere_in_water_um2_per_um3": {"400 to 700 nm": 6.6, "700 to 1350 nm": 3.5}, "mean_interband_ε2_from_800_to_2500_nm": 1.5}, "structure": {"cell": {"a": 6.52, "c": 7.874}, "sites": [["Sr", "2a", 0, 0, 0], ["Cu", "4d", 0, 0.5, 0.25], ["In", "2b", 0, 0, 0.5], ["S", "8i", 0.2135, 0.2135, 0.3094]], "relaxed_in": "r²SCAN", "starting_structure": "a calculated one from the Alexandria database"}, "ground_state": {"method": "r²SCAN", "program": "dft", "energy_above_hull_meV_per_atom": 80, "magnetic_order": "none"}, "notes_on_the_results": {"notes": ["The free electrons' plasma energy is 2.21 eV (2.6 across c and 1.2 along c). The plasmon is given for light polarised across c, where the crystal conducts best. With the transitions between bands, the lowest plasmon lies at 1.01 eV, where that polarisation's ε₁ rises through zero and ε₂, with the free electrons' part, is 1.6. By axis, the lowest plasmons are: 1.01 eV across c and none under 8 eV (a zero at 0.48 eV is too damped) along c.", "Up to 8 eV, the mean ε₂ of the transitions between bands has local peaks of 6.2 at 3.2 eV, 8.5 at 5.7 eV and 7.4 at 7.0 eV. For light polarised across c, the ε₂ of the transitions between bands is already over 1 at 0.3 eV, the lowest energy that is looked at, so no onset is given. But it falls under 1 higher up. Counting only energies below 5 eV, it stays there longest from 1.00 eV, and that stretch ends at 1.47 eV. It stays under 1 from the plasmon up to 1.47 eV, which is a clear window of 0.46 eV.", "At 633 nm, depending on the polarisation, it reflects 25% across c and 19% along c, a contrast of 6 points.", "Between 0.5 and 5 eV, a small sphere of it in water absorbs with its most prominent peak at 0.88 eV, where its cross-section for each volume is 22 μm² per μm³ and ε is −2.7 + 2.6i for the polarisation that absorbs most. By 5 eV that cross-section has risen further, to 28. The sphere's plasmon needs ε₁ near −3.5 and a small ε₂.", "From 0.60 eV to 0.88 eV the crystal is hyperbolic: ε₁ is negative for one polarisation and positive for another, and in both larger in size than ε₂. The loss matters least at 0.66 eV, where ε is −11 + 6.3i across c and 2.3 + 1.3i along c. Its lower end is set by the positive ε₁, and just beyond it ε is 1.6 + 1.7i along c. Its upper end is set by the negative ε₁, and just beyond it ε is −2.5 + 2.5i across c."]}, "run_times": {"this_property": ["r²SCAN single point with independent-particle optics (8 atoms, 7×7×7 k-mesh, 97 bands, k·p interpolation between the k-points): 60 s on 4 vCPUs (AMD EPYC)."]}}